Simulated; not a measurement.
{"formula": "C11H9F3RuS", "space_group": "P-1", "property": "Mössbauer parameters", "of": {"nucleus": "99Ru"}, "method": {"name": "r²SCAN+rVV10", "program": "dft", "known_error": "In our tests its isomer shifts missed 11 measured ones by 0.06 mm/s on average, of a range of 1.9."}, "notes": ["The parameters are for atoms at rest. Velocities are for the γ ray of 89.4 keV. The coupling is eQVzz, for the excited level's tabulated quadrupole moment Q of +231 mb (Stone, IAEA, INDC(NDS)-0833, 2021).", "The isomer shift is against Ru metal, from the density at the nucleus by a straight line that is fitted to the measured shifts of 11 sites. Four of those are complex ions, which we calculated in salts of our own choice. We haven't compared this nucleus's calculated couplings with measured ones.", "The remaining notes are on the crystal's structure and ground state.", "In a crystal of molecules, the gap in r²SCAN+rVV10 was typically 35 to 45% narrower than by G₀W₀ in our tests."], "structure": {"cell": {"a": 5.567, "b": 9.761, "c": 10.079, "alpha": 87.66, "beta": 87.76, "gamma": 75.1}, "sites": [["Ru", "2i", 0.0576, 0.293, 0.1922], ["C", "2i", 0.0985, 0.4781, 0.7972], ["C", "2i", 0.0975, 0.5406, 0.6666], ["C", "2i", 0.0783, 0.1682, 0.0134], ["C", "2i", 0.138, 0.8729, 0.7939], ["C", "2i", 0.1637, 0.8113, 0.9251], ["C", "2i", 0.1232, 0.0678, 0.2253], ["C", "2i", 0.1542, 0.3931, 0.3649], ["C", "2i", 0.1531, 0.4947, 0.1537], ["C", "2i", 0.2466, 0.8099, 0.3492], ["C", "2i", 0.2562, 0.0938, 0.1059], ["C", "2i", 0.3096, 0.4152, 0.2541], ["H", "2i", 0.1176, 0.202, 0.9133], ["H", "2i", 0.2607, 0.4193, 0.8491], ["H", "2i", 0.2584, 0.5382, 0.6027], ["H", "2i", 0.215, 0.3354, 0.4563], ["H", "2i", 0.2122, 0.5305, 0.058], ["H", "2i", 0.2855, 0.8777, 0.7222], ["H", "2i", 0.3375, 0.7589, 0.9705], ["H", "2i", 0.4555, 0.0607, 0.0917], ["H", "2i", 0.5098, 0.3781, 0.2468], ["S", "2i", 0.2625, 0.9903, 0.3721], ["F", "2i", 0.0134, 0.796, 0.3451], ["F", "2i", 0.3573, 0.7285, 0.4517], ["F", "2i", 0.3638, 0.755, 0.2365]], "relaxed_in": "r²SCAN+rVV10", "starting_structure": "a measured one from the Crystallography Open Database"}, "values": {"sites": {"Ru": {"isomer_shift_mm_per_s": -0.6, "quadrupole_coupling_mm_per_s": 0.89, "Vzz_1e21_V_per_m2": 11.4, "asymmetry": 0.17, "Vzz_axis": "at 35° to its shortest bond (to C)"}}}, "ground_state": {"method": "r²SCAN+rVV10", "program": "dft", "energy_above_hull_meV_per_atom": 289, "magnetic_order": "none"}, "notes_on_the_results": {"notes": ["By Löwdin's projections, Ru's d orbitals hold 7.12 electrons, and dxy + dx²−y² − (dxz + dyz)/2 − dz² is +0.65, with z along the axis of Vzz. These counts move charge from anions to cations, so they compare only between sites with like neighbours, and to about 0.03 electron. A positive imbalance makes Vzz more positive, but uneven p orbitals, which aren't counted, often outweigh it.", "The remaining notes are on the crystal's structure and ground state.", "Its volume ends 6% smaller than in the measured structure from which it began. The calculation leaves out thermal and zero-point expansion."]}, "run_times": {"this_property": ["r²SCAN+rVV10 single point with electric field gradients (50 atoms, 84 k-points): 24 s on 16 vCPUs (AMD EPYC).", "r²SCAN+rVV10 single point (50 atoms, 84 k-points): 31 s on 16 vCPUs (AMD EPYC).", "Together these used 15 vCPU-minutes."]}}